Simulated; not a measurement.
{"material": "amorphous SiO₂/largely crystalline HfO₂ with an oxide layer of 50% Lu and 50% P", "family": "dipole layers between amorphous silica and largely crystalline hafnia", "design": {"dopant": "P", "codopant": "Lu", "share": 50}, "added_cations_1e14_per_cm2": {"Lu": 3.63, "P": 3.63}, "method": "Learned potentials made this structure. NEP89 quenched the two films, and PET-MAD relaxed them, and then, with every mass set to 25 u, melted the middle of the stack at 5000 K, held it at 3200 K for 4.5 ps, cooled it to 1400 K in 9 ps and then to 100 K, and relaxed it. r²SCAN at 500 eV (PAW, Γ point, dipole correction) then relaxed it for up to 12 steps, towards 0.12 eV/Å. Atoms tagged 0 stayed where the potentials put them, and those tagged 2 moved as one body. The undoped stacks' and crystalline oxides' values were calculated beforehand in the DFT code, with the same PAW files. A threshold shift is the vacuum step of a blank, which is the same stack with a layer of HfO₂, less this stack's. In trials with P alone, no chain of bonds joined the silica to the hafnia in 3 of 16 cells. The shift of such a cell is that of two separate faces with the oxide between them, and not of a bonded gate stack.", "check_against_measurements": "This method missed its check: for six elements, differences between mean shifts were 0.32 V off, where 0.25 was allowed and predicting no change gives 0.44. That supports a large change's direction, and not its size. The other quantities are unchecked. No measured shift was compared for Lu. No measured shift was compared for P.", "limits": "There is no silicon channel, gate metal or fixed charge, and the layer was put at the interface by hand. The potentials have no explicit long-range electrostatics. PET-MAD's energies favour large dipoles more than r²SCAN's do, so it probably exaggerates differences between layers. The slab's free faces can set its gap. The melt's height is fixed by an assumed volume for each oxide, which the added thickness mostly repeats.", "note": "This is one small glass. Its step scatters from glass to glass by 0.6 to 1.2 V, depending on the layer, so only the mean of many is a prediction. A state's shares are as the DFT code divides it among the atoms, and another division would give other shares.", "zero_of_the_shifts": "The blank only adds HfO₂ to HfO₂, which should shift nothing, yet its vacuum step lies 0.26 ± 0.05 V from that of the stack with no layer, for an unknown cause. So the zero of these shifts is unsure by about that much, and those from the blank were mostly more negative than the measured ones.", "threshold_shift_of_all_cells_V": {"mean": -0.295, "standard_error": 0.094, "cells": 126, "mean_from_the_stack_with_no_layer": -0.034}, "r2SCAN": {"vacuum_step_hafnia_less_silica_eV": -1.827, "slab_gap_eV": 3.671, "highest_filled_state_shares": {"O": 0.93, "Si": 0.01, "Hf": 0.01, "Lu": 0.05, "P": 0.0}, "lowest_empty_state_shares": {"O": 0.39, "Si": 0.0, "Hf": 0.6, "Lu": 0.0, "P": 0.0}, "threshold_shift_V": 0.242, "largest_force_left_eV_per_angstrom": 0.082, "dopants": {"Lu": {"effective_coordination_number": 4.25, "oxygen_bond_angstrom": 2.141, "share_of_its_oxygens_on_Si": 0.59, "share_of_its_oxygens_on_Hf": 0.06}, "P": {"effective_coordination_number": 3.93, "oxygen_bond_angstrom": 1.536, "share_of_its_oxygens_on_Si": 0.0, "share_of_its_oxygens_on_Hf": 0.53}}, "Si_O_Si_bridges": 43, "oxygens_on_one_Si": 10, "O_O_bonds": 0}, "structure_from_the_learned_potentials": {"cell_angstrom": [10.5, 10.5, 30.0], "elements": "O O Si O O O O Si O O O Si O O O Si O Si Si O O O O O O O Si O Si Si O O O Si O O Si O Si O Si O O O O Si O O Si O Si O O O O Si O O Si O O Si Si O O Si Si O Si Si O O O Hf O Hf O Hf Hf Hf Hf Hf O O O O O Hf O O O O O O O Hf O Hf O Hf O Hf O O Hf O Hf O Hf O O O Hf O O O O Hf O O O O O Hf O Hf Hf O O O Hf O Hf O O O O Hf O Hf O O O O O O O Lu P O O O O O O Lu O O Lu O O O O P Lu O P P", "tags": "011101100111100111110100110110010101000001100110000011000111101100001101111222121222221211121211222122211122121111222122121211211211111122222121111111111111111111111111", "positions_angstrom": [[8.967, 6.445, 8.448], [8.384, 0.93, 13.412], [3.025, 4.129, 11.971], [4.88, 6.801, 10.016], [9.405, 0.626, 8.334], [8.357, 5.885, 12.652], [9.066, 4.752, 10.472], [9.169, 3.607, 6.579], [5.308, 5.463, 5.62], [2.5, 4.549, 18.42], [8.25, 8.452, 12.884], [7.565, 7.239, 12.125], [3.296, 0.197, 12.603], [7.286, 8.563, 8.212], [1.901, 3.538, 7.861], [8.94, 0.035, 9.743], [0.367, 1.203, 13.3], [2.084, 4.374, 9.241], [9.522, 1.652, 12.507], [2.722, 9.734, 10.075], [4.008, 9.13, 7.701], [3.7, 4.629, 9.277], [6.119, 5.39, 8.053], [0.86, 5.498, 9.121], [1.118, 9.186, 12.328], [5.27, 9.455, 14.02], [3.455, 10.267, 8.696], [6.926, 3.871, 12.204], [2.553, 9.431, 11.702], [6.698, 5.622, 6.501], [3.082, 10.198, 5.539], [9.476, 0.897, 11.018], [2.336, 0.606, 7.872], [4.93, 10.497, 12.868], [7.866, 4.524, 6.154], [4.364, 3.286, 11.649], [9.377, 0.523, 6.707], [7.292, 7.122, 6.145], [1.704, 3.716, 6.258], [3.676, 7.601, 5.405], [1.979, 0.696, 6.278], [3.601, 8.194, 11.959], [5.924, 7.005, 12.427], [3.804, 6.419, 7.585], [4.608, 0.813, 9.219], [5.808, 2.747, 11.969], [5.54, 10.119, 11.408], [8.884, 2.026, 6.255], [8.414, 7.812, 9.122], [9.402, 3.874, 8.164], [4.685, 5.792, 8.776], [0.396, 0.261, 6.13], [1.93, 3.816, 10.76], [6.353, 2.048, 10.64], [2.661, 4.949, 5.696], [9.754, 5.168, 9.069], [0.123, 4.007, 5.897], [2.426, 3.609, 13.333], [8.802, 10.161, 16.886], [3.548, 5.672, 12.026], [7.681, 7.314, 10.498], [7.172, 8.71, 6.578], [8.438, 4.447, 11.934], [7.326, 0.038, 9.632], [8.358, 9.813, 6.209], [4.127, 9.036, 6.084], [3.829, 6.07, 6.002], [2.122, 2.226, 5.702], [4.506, 6.911, 11.602], [5.929, 0.58, 10.163], [5.762, 9.239, 5.912], [9.442, 8.97, 9.652], [7.605, 9.081, 17.231], [7.328, 3.626, 19.051], [6.038, 2.083, 19.336], [3.869, 9.433, 23.06], [0.368, 5.552, 24.54], [2.116, 1.596, 24.163], [3.949, 8.575, 19.072], [7.364, 4.189, 23.07], [5.544, 5.924, 20.494], [2.117, 6.849, 24.168], [9.107, 5.599, 22.588], [7.369, 7.997, 24.595], [9.105, 0.348, 22.577], [0.367, 7.994, 24.591], [3.855, 9.716, 20.913], [0.367, 4.186, 23.065], [7.454, 9.937, 20.775], [4.284, 9.307, 16.957], [0.336, 1.606, 20.869], [5.62, 8.318, 22.779], [5.539, 5.898, 15.903], [2.116, 5.598, 22.585], [0.662, 6.889, 20.173], [0.383, 8.494, 18.948], [7.364, 2.744, 24.592], [7.366, 9.435, 23.06], [9.113, 3.072, 22.776], [9.093, 6.092, 20.505], [9.116, 8.319, 22.776], [0.366, 9.434, 23.061], [7.361, 0.302, 24.534], [0.523, 4.424, 20.92], [7.176, 8.463, 19.081], [0.266, 9.562, 20.84], [9.112, 1.598, 24.162], [5.615, 3.072, 22.779], [2.134, 0.657, 20.418], [5.618, 5.601, 22.586], [2.127, 9.612, 19.008], [3.852, 1.744, 20.598], [0.08, 3.124, 19.45], [7.316, 4.501, 20.942], [3.868, 0.299, 24.533], [2.118, 3.069, 22.773], [0.367, 2.742, 24.586], [9.264, 0.413, 20.443], [5.614, 0.349, 22.575], [3.867, 7.993, 24.59], [7.176, 4.401, 17.198], [2.117, 8.319, 22.776], [9.05, 7.624, 19.116], [5.618, 6.848, 24.173], [1.925, 2.244, 19.122], [4.05, 2.977, 18.838], [5.615, 1.595, 24.163], [4.783, 3.644, 16.937], [3.784, 4.414, 20.937], [0.359, 0.301, 24.533], [5.489, 0.585, 20.524], [9.116, 4.699, 19.161], [2.252, 5.629, 20.456], [5.588, 9.776, 19.08], [0.781, 7.816, 17.035], [8.777, 2.138, 19.487], [7.364, 5.552, 24.55], [9.116, 6.849, 24.172], [3.864, 2.741, 24.592], [3.867, 4.185, 23.067], [2.114, 0.346, 22.58], [3.907, 1.115, 17.901], [3.867, 5.551, 24.542], [7.278, 7.047, 20.725], [8.29, 1.158, 16.645], [5.58, 1.552, 13.144], [9.617, 10.138, 18.46], [7.094, 1.681, 15.02], [2.07, 7.098, 16.658], [1.655, 5.598, 16.325], [5.612, 7.272, 18.82], [6.376, 3.664, 15.009], [5.523, 0.788, 16.032], [3.709, 7.025, 20.498], [5.463, 4.534, 19.146], [9.876, 9.539, 13.59], [2.933, 7.108, 17.928], [9.719, 9.668, 15.665], [2.074, 1.883, 14.325], [2.802, 7.559, 15.426], [9.402, 3.267, 12.507], [0.282, 3.852, 17.522], [2.225, 3.171, 16.168], [1.683, 4.212, 17.083], [4.91, 7.91, 15.38], [3.072, 0.508, 15.585], [4.196, 0.357, 16.597], [5.924, 4.441, 16.252]]}, "structure_after_r2SCAN": {"cell_angstrom": [10.5, 10.5, 30.0], "elements": "O O Si O O O O Si O O O Si O O O Si O Si Si O O O O O O O Si O Si Si O O O Si O O Si O Si O Si O O O O Si O O Si O Si O O O O Si O O Si O O Si Si O O Si Si O Si Si O O O Hf O Hf O Hf Hf Hf Hf Hf O O O O O Hf O O O O O O O Hf O Hf O Hf O Hf O O Hf O Hf O Hf O O O Hf O O O O Hf O O O O O Hf O Hf Hf O O O Hf O Hf O O O O Hf O Hf O O O O O O O Lu P O O O O O O Lu O O Lu O O O O P Lu O P P", "tags": "011101100111100111110100110110010101000001100110000011000111101100001101111222121222221211121211222122211122121111222122121211211211111122222121111111111111111111111111", "positions_angstrom": [[8.967, 6.445, 8.448], [8.466, 0.829, 13.302], [3.005, 4.13, 11.939], [4.913, 6.792, 10.023], [9.405, 0.626, 8.334], [8.354, 5.885, 12.66], [9.104, 4.768, 10.482], [9.169, 3.607, 6.579], [5.308, 5.463, 5.62], [2.701, 4.548, 18.143], [8.241, 8.439, 12.909], [7.572, 7.236, 12.132], [3.353, 0.218, 12.55], [7.286, 8.563, 8.212], [1.901, 3.538, 7.861], [8.948, 0.023, 9.721], [0.434, 1.242, 13.162], [2.076, 4.379, 9.233], [9.557, 1.65, 12.427], [2.749, 9.701, 10.057], [4.008, 9.13, 7.701], [3.688, 4.644, 9.281], [6.119, 5.39, 8.053], [0.86, 5.498, 9.121], [1.18, 9.169, 12.258], [5.437, 9.558, 13.91], [3.455, 10.267, 8.696], [6.837, 4.012, 11.987], [2.62, 9.43, 11.671], [6.698, 5.622, 6.501], [3.082, 10.198, 5.539], [9.526, 0.91, 10.949], [2.336, 0.606, 7.872], [5.006, 10.566, 12.784], [7.866, 4.524, 6.154], [4.307, 3.246, 11.58], [9.377, 0.523, 6.707], [7.292, 7.122, 6.145], [1.704, 3.716, 6.258], [3.676, 7.601, 5.405], [1.979, 0.696, 6.278], [3.658, 8.2, 11.972], [5.918, 7.021, 12.491], [3.804, 6.419, 7.585], [4.608, 0.813, 9.219], [5.792, 2.804, 11.859], [5.572, 10.131, 11.336], [8.884, 2.026, 6.255], [8.414, 7.812, 9.122], [9.402, 3.874, 8.164], [4.685, 5.792, 8.776], [0.396, 0.261, 6.13], [1.904, 3.819, 10.745], [6.366, 2.082, 10.555], [2.661, 4.949, 5.696], [9.754, 5.168, 9.069], [0.123, 4.007, 5.897], [2.403, 3.625, 13.301], [9.09, 10.255, 16.661], [3.571, 5.662, 12.021], [7.673, 7.32, 10.508], [7.172, 8.71, 6.578], [8.396, 4.47, 11.896], [7.346, 0.044, 9.597], [8.358, 9.813, 6.209], [4.127, 9.036, 6.084], [3.829, 6.07, 6.002], [2.122, 2.226, 5.702], [4.523, 6.898, 11.597], [5.954, 0.603, 10.105], [5.762, 9.239, 5.912], [9.449, 8.958, 9.657], [7.895, 9.177, 16.964], [7.572, 3.614, 18.709], [6.272, 2.089, 19.017], [4.119, 9.46, 22.715], [0.617, 5.579, 24.195], [2.366, 1.624, 23.818], [4.192, 8.558, 18.741], [7.614, 4.216, 22.725], [5.807, 5.932, 20.15], [2.367, 6.876, 23.823], [9.357, 5.626, 22.243], [7.619, 8.024, 24.25], [9.355, 0.376, 22.232], [0.617, 8.022, 24.246], [4.092, 9.726, 20.572], [0.616, 4.213, 22.72], [7.704, 9.951, 20.452], [4.527, 9.234, 16.678], [0.592, 1.626, 20.55], [5.87, 8.346, 22.434], [5.688, 5.857, 15.682], [2.366, 5.625, 22.24], [0.913, 6.917, 19.861], [0.629, 8.495, 18.602], [7.614, 2.771, 24.247], [7.616, 9.462, 22.715], [9.363, 3.1, 22.431], [9.362, 6.097, 20.154], [9.366, 8.346, 22.431], [0.616, 9.461, 22.716], [7.611, 0.329, 24.189], [0.747, 4.461, 20.579], [7.425, 8.461, 18.762], [0.527, 9.582, 20.519], [9.362, 1.626, 23.817], [5.865, 3.1, 22.434], [2.382, 0.654, 20.066], [5.868, 5.628, 22.241], [2.366, 9.574, 18.678], [4.088, 1.754, 20.314], [0.312, 3.134, 19.136], [7.563, 4.502, 20.607], [4.118, 0.326, 24.188], [2.368, 3.097, 22.428], [0.617, 2.769, 24.24], [9.52, 0.434, 20.132], [5.864, 0.377, 22.23], [4.117, 8.021, 24.245], [7.38, 4.287, 16.818], [2.367, 8.346, 22.431], [9.305, 7.632, 18.785], [5.868, 6.875, 23.828], [2.154, 2.244, 18.8], [4.274, 2.978, 18.567], [5.864, 1.622, 23.818], [4.97, 3.588, 16.664], [4.023, 4.421, 20.588], [0.608, 0.329, 24.188], [5.724, 0.582, 20.175], [9.337, 4.716, 18.804], [2.505, 5.66, 20.102], [5.842, 9.742, 18.774], [0.956, 7.69, 16.719], [9.012, 2.155, 19.206], [7.613, 5.579, 24.205], [9.365, 6.877, 23.827], [4.113, 2.769, 24.247], [4.117, 4.213, 22.722], [2.364, 0.374, 22.235], [4.128, 1.002, 17.75], [4.116, 5.579, 24.197], [7.54, 7.049, 20.397], [8.589, 1.255, 16.42], [5.64, 1.61, 13.045], [9.918, 10.19, 18.188], [7.264, 1.71, 14.855], [2.277, 7.031, 16.354], [1.95, 5.518, 15.986], [5.869, 7.257, 18.484], [6.448, 3.673, 14.654], [5.808, 0.78, 15.964], [3.971, 7.027, 20.176], [5.722, 4.536, 18.813], [9.942, 9.546, 13.444], [3.118, 7.066, 17.643], [10.071, 9.751, 15.503], [2.214, 1.788, 14.152], [2.996, 7.539, 15.135], [9.26, 3.239, 12.516], [0.499, 3.854, 17.2], [2.491, 3.064, 15.991], [1.918, 4.166, 16.798], [5.107, 7.831, 14.998], [3.361, 0.5, 15.389], [4.458, 0.302, 16.412], [6.079, 4.398, 15.948]]}, "run_times": ["melt and quench of 2 cells with the learned potential PET-MAD, 64 runs (168 atoms): 2,691 to 5,800 s each on 4 vCPUs (AMD EPYC, Intel Xeon).", "r²SCAN relaxation, 128 runs (168 atoms): 142 to 1,393 s each on 16 vCPUs (AMD EPYC, Intel Xeon).", "HSE06 single point, 4 runs (168 atoms): 432 to 876 s each on 16 vCPUs (AMD EPYC, Intel Xeon)."]}